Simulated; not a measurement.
{"formula": "Li6Gd2UN6", "space_group": "P-31m", "property": "relaxed structure and formation energy", "method": {"name": "r²SCAN", "program": "dft", "known_error": "On compounds of Pa to Cm in our tests, with or without rVV10, it missed over 50 measured formation enthalpies by 0.07 to 0.08 eV per atom and 147 volumes by 2.2% on average. Its competing phases and elements may have used any of our builds. Put on one zero, their energies agreed within 0.13 meV per atom in nine of ten, but about one magnetic run in fifty ended in another state."}, "notes": ["A learned potential took the relaxation's first steps, and DFT finished it. No distortion of lower symmetry was looked for, except any that an order of spins or orbitals brings, so the crystal may be unstable against one.", "The values with spin–orbit coupling rest on a further run, with no atom moved and the spins started along c. All the others leave it out. With Pa to Cm we haven't tested the coupling's effect on the formation energy against measurement, and it can differ much between functionals and between programs.", "The hull is built from a list of measured and predicted phases of these elements, in the same method. Most of those were relaxed by a learned potential and then loosely by DFT, which in a few left the potential's cell as it was.", "In our tests the cohesive energies of Th to Cm missed by up to 1 eV per atom.", "Our list of phases has no other structure of this formula, so none was compared.", "In our tests against measurement, r²SCAN bound U₂N₃ too strongly, by 0.12 to 0.15 eV per atom, though it had UN's formation energy right.", "Uranium has no stable isotope, so this crystal is radioactive.", "Its gap is called direct or indirect in the zone of the magnetic cell, which is twice as large as the crystal's primitive cell and folds its bands.", "The gap in r²SCAN is typically 20 to 30% too narrow, by our tests.", "With spin–orbit coupling a gap in r²SCAN is usually too narrow, so it needn't be nearer the real one than the gap without.", "r²SCAN can choose the wrong magnetic order, or give one to a crystal that really has none."], "caution": "Some of these results are doubtful; see the notes after them.", "structure": {"cell": {"a": 6.059, "c": 5.453}, "sites": [["Li", "6k", 0.3248, 0, 0.3949], ["Gd", "2c", "1/3", "2/3", 0], ["U", "1a", 0, 0, 0], ["N", "6k", 0.3065, 0, 0.7737]], "relaxed_in": "r²SCAN", "before_relaxation": {"source": "a calculated one, made by putting other elements into a structure from the Materials Project or the Crystallography Open Database and relaxing it with the learned potential PET-OMat", "space_group": "P-31m", "cell": {"a": 6.066, "c": 5.49}, "sites": [["Li", "6k", 0.3264, 0, 0.3929], ["Gd", "2c", "1/3", "2/3", 0], ["U", "1a", 0, 0, 0], ["N", "6k", 0.307, 0, 0.7743]]}}, "values": {"formation_energy_eV_per_atom": -1.184, "energy_above_hull_meV_per_atom": 0, "cohesive_energy_eV_per_atom": 4.63, "band_gap_eV": 1.33, "gap_is_direct": false, "least_direct_gap_eV": 1.51, "density_g_per_cm3": 6.5, "volume_Å3_per_atom": 11.56, "magnetic_order": "antiferromagnetic", "kind_of_order_is_decided_in_this_method": false, "net_moment_μB_per_formula_unit": 0.0, "formation_energy_with_spin_orbit_eV_per_atom": -1.2, "band_gap_with_spin_orbit_eV": 1.21, "dimensions_of_bonding": 3, "is_polar": false, "nearest_neighbours_Å": {"Li–N": 2.07, "U–N": 2.23, "Gd–N": 2.44}, "neighbours": {"Li": "4 N (1 at 2.07, 2 at 2.12 and 1 at 2.42 Å) and 3 Li (2 at 2.28 and 1 at 2.41 Å) [LiN₄ tetrahedron, uneven bonds, angles 98 to 115°]", "Gd": "6 N at 2.44 Å, 6 Li at 2.97 Å, 3 Gd at 3.50 Å and 3 U at 3.50 Å [GdN₆ octahedron, angles 78 to 97°]", "U": "6 N at 2.23 Å, 6 Li at 2.92 Å and 6 Gd at 3.50 Å [UN₆ octahedron]", "N": "4 Li (1 at 2.07, 2 at 2.12 and 1 at 2.42 Å), 1 U at 2.23 Å and 2 Gd at 2.44 Å"}, "lowest_mixture_of_other_formulas": [{"formula": "Li12UN6", "space_group": "R-3", "share_of_atoms": 0.422, "formation_energy_eV_per_atom": -0.75, "structure_is_by_analogy": true}, {"formula": "Li3UN3", "space_group": "Pm-3m", "share_of_atoms": 0.311, "formation_energy_eV_per_atom": -1.157, "structure_is_from": "OQMD"}, {"formula": "GdN", "space_group": "Fm-3m", "share_of_atoms": 0.267, "formation_energy_eV_per_atom": -1.779, "structure_is_from": "the Materials Project"}], "energy_above_that_mixture_meV_per_atom": -34}, "notes_on_the_results": {"notes": ["Through its 4 N, Li shares edges with 3 Li, 2 Gd and 1 U, and corners with 6 Li (Li–N–Li 102 to 107°), 4 Gd and 2 U. Through its 6 N, Gd shares edges with 6 Li, 3 Gd and 3 U, and corners with 12 Li. Through its 6 N, U shares edges with 6 Li and 6 Gd, and corners with 12 Li.", "The formation energy is relative to bcc Li, ferromagnetic hcp Gd, α-U and N₂ molecules.", "The magnetic order is undecided, since the lowest states are too close to rank with confidence.", "The gap depends on the order: in r²SCAN and on the same k-points, another state, with a net moment of 14.0 μB per formula unit, has a gap that is 0.13 eV narrower."]}, "run_times": {"relaxation_and_ground_state": ["r²SCAN single point, 6 runs (spin-polarised): from 13 s (15 atoms, 4×4×4 k-mesh, light settings) to 31 s (15 atoms, 252 k-points) on 4 vCPUs (Intel Xeon), summing to 2.0 min.", "r²SCAN single point, 6 runs (spin-polarised): from 8 s to 28 s (both of those: 30 atoms, 32 k-points, light settings) on 16 vCPUs, summing to 88 s.", "r²SCAN relaxation (15 atoms, 80 k-points, spin-polarised, 7 steps): 19 s on 16 vCPUs (AMD EPYC).", "r²SCAN single point with band energies, 3 runs (30 atoms, spin-polarised): from 7 s (32 k-points, bands at 9 k-points) to 16 s (144 k-points, bands at 22 k-points) on 16 vCPUs (AMD EPYC), summing to 38 s.", "r²SCAN+SOC single point with band energies, 2 runs (30 atoms, 32 k-points): 22 s (bands at 9 k-points) and 25 s (with a search for the band edges over many further k-points) on 16 vCPUs (AMD EPYC).", "Together these used 59 vCPU-minutes."]}}